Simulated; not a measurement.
{"formula": "Hf2Fe2CoRhAl2", "space_group": "P-4m2", "property": "band gap under pressure", "method": {"name": "r²SCAN, from cells of slightly less and more volume with the shape and atoms relaxed, at 0 K", "program": "dft", "known_error": "In our tests of r²SCAN on nine mostly stiff crystals without moments, the gap's dE/d ln V was on average 1.0 eV from the measured one and its dE/dP 7 meV per GPa, though a soft crystal's error per GPa can be many times that."}, "notes": ["The slopes leave out spin–orbit coupling, which can change them.", "The remaining notes are on the crystal's structure and ground state.", "r²SCAN puts the magnetic metals Cr, Fe and Co too low in energy beside many of their compounds, so one that has been made can seem unstable, most of all where that element is among its competing phases.", "In an intermetallic compound, boride, carbide or silicide of a transition metal, the gap in r²SCAN can be too wide as well as too narrow."], "caution": "Some of these results are doubtful; see the notes after them.", "values": {"gap_slope_with_pressure_meV_per_GPa": 0.2, "gap_slope_with_log_volume_eV": -0.05, "least_direct_gap_slope_with_log_volume_eV": -0.09, "hydrostatic_bulk_modulus_GPa": 196}, "structure": {"cell": {"a": 4.276, "c": 6.052}, "sites": [["Hf", "2g", 0, 0.5, 0.2427], ["Fe", "1a", 0, 0, 0], ["Fe", "1c", 0.5, 0.5, 0.5], ["Co", "1b", 0.5, 0.5, 0], ["Rh", "1d", 0, 0, 0.5], ["Al", "2g", 0, 0.5, 0.7515]], "relaxed_in": "r²SCAN", "starting_structure": "a calculated one from the Open Quantum Materials Database"}, "ground_state": {"method": "r²SCAN", "program": "dft", "energy_above_hull_meV_per_atom": 81, "band_gap_eV": 0.16, "band_gap_with_spin_orbit_eV": 0.12, "magnetic_order": "none"}, "notes_on_the_results": {"notes": ["With 1% less and more volume (steps of 0.01 in ln V), and the shape and atoms relaxed, the pressure changes by +2.00 and −1.92 GPa, which is a bulk modulus of 196 GPa. Each 1% of volume changes a by 0.33% and c by 0.33%.", "The r²SCAN gap changes by 0 meV when squeezed and by −1 meV when stretched, so dE/d ln V is −0.05 eV and dE/dP is 0.2 meV per GPa.", "The least direct gap changes by 0 meV when squeezed and by −1 meV when stretched, so its dE/d ln V is −0.09 eV and its dE/dP is 0.5 meV per GPa.", "A slope of under 1 eV in the volume is within the method's error, so even its sign is unsure."]}, "run_times": {"this_property": ["r²SCAN relaxation in a fixed cell, 5 runs (8 atoms, 360 k-points): from 15 s (1 step) to 22 s (4 steps) on 4 vCPUs (AMD EPYC), summing to 91 s.", "r²SCAN single point with band energies, 3 runs (8 atoms, bands at 124 k-points): from 13 s (192 k-points) to 15 s (245 k-points) on 4 vCPUs (AMD EPYC), summing to 41 s.", "Together these used 8.8 vCPU-minutes."]}}